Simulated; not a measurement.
{"formula": "Mg3ZnGa3Ge2", "space_group": "P-62m", "property": "optical response and colour of a metal", "method": {"name": "r²SCAN", "program": "dft", "known_error": "In our tests on 21 metals, its reflectance near 633 nm missed the measured one by 4 percentage points in the median, but by 19 to 28 in copper, TiN and AuAl₂, and in an earlier test by 38 in VN."}, "notes": ["The spectrum is that of independent particles, without local fields or spin–orbit coupling. The free electrons' damping isn't calculated, but taken as 0.1 eV. The transitions between bands are smeared by 0.1 eV, and their lifetimes, which would smooth peaks and dips, are left out.", "A reflectance is a flat surface's at normal incidence, and the colour is that of its mirror reflection in daylight. They and ε are means over polarisations. The film is free-standing and has that mean ε, and the sunlight is AM1.5G. The sphere is far smaller than the wavelength, and a value for a range is a mean over photon energy. The dip is the lowest clear local minimum from 390 to 750 nm, and its place is only rough.", "The lowest plasmon is taken as the first energy at which ε₁ rises through zero with an ε₂ under 2, or under 5 if that zero is sharp. The strongest peak of energy loss can lie far higher. Over 8 eV ε₁ often grazes zero, so the plasmon can be many eV wide, and another zero could have counted. Its energy hasn't been tested against measurement."], "structure": {"cell": {"a": 6.813, "c": 4.054}, "sites": [["Mg", "3f", 0.4097, 0, 0], ["Zn", "1a", 0, 0, 0], ["Ga", "3g", 0.7519, 0, 0.5], ["Ge", "2d", "1/3", "2/3", 0.5]], "relaxed_in": "r²SCAN", "starting_structure": "a calculated one from the Alexandria database"}, "values": {"unscreened_plasma_energy_of_free_electrons_eV": 5.63, "least_unscreened_plasma_energy_over_polarisations_eV": 5.56, "polarisation_of_plasmon_and_onset": "none, as they are those of the mean ε", "lowest_plasmon_eV": 14.29, "interband_onset_eV": null, "reflectance_percent": {"450 nm": 74, "550 nm": 62, "633 nm": 63, "650 nm": 64}, "permittivity_at_633_nm": {"ε1": -9.1, "ε2": 48}, "dip_in_reflectance": {"wavelength_nm": 590, "reflectance_percent": 61}, "interband_ε2": {"0.5 eV": 45, "0.75 eV": 25, "1 eV": 29, "1.25 eV": 36, "1.5 eV": 35, "2 eV": 45, "3 eV": 22, "5 eV": 4.4}, "plasmonic_quality_−ε1/ε2_at_633_nm": 0.19, "colour_CIELAB": {"L*": 84, "a*": 2, "b*": -8, "C*": 8}, "sunlight_absorbed_by_an_opaque_piece_percent": 33, "daylight_through_a_10_nm_film_percent": 9, "width_of_hyperbolic_range_eV": 0.0, "absorption_of_a_small_sphere_in_water_um2_per_um3": {"400 to 700 nm": 6.9, "700 to 1350 nm": 3.7}, "mean_interband_ε2_from_800_to_2500_nm": 31}, "ground_state": {"method": "r²SCAN", "program": "dft", "energy_above_hull_meV_per_atom": 80, "magnetic_order": "none"}, "notes_on_the_results": {"notes": ["The free electrons' plasma energy is 5.63 eV (5.6 across c and 5.8 along c). The mean ε₁ first rises through zero at 0.99 eV, but with an ε₂ of 32 that is too damped to count as a plasmon. The lowest zero that is sharp, or has little loss, is the plasmon at 14.29 eV.", "Up to 8 eV, the mean ε₂ of the transitions between bands has a local peak of 56 at 1.8 eV. It is already over 1 at 0.3 eV, the lowest energy that is looked at, so no onset is given. A clear window, in which it stays under 1 just above the plasmon, is looked for only where the plasmon lies under 5 eV.", "At 633 nm, by axis, ε is −14 + 68i across c and 0.40 + 9.3i along c. Depending on the polarisation, it reflects 74% across c and 40% along c, a contrast of 34 points.", "Between 0.5 and 5 eV, a small sphere of it in water absorbs with its most prominent peak at 1.90 eV, where its cross-section for each volume is 8.7 μm² per μm³ and ε is −1.6 + 9.5i for the polarisation that absorbs most. By 5 eV that cross-section has risen further, to 48. The sphere's plasmon needs ε₁ near −3.5 and a small ε₂.", "From 1.95 eV to 2.80 eV, ε₁ is negative for one polarisation and positive for another, and that is the widest of several such stretches. But to count as hyperbolic it has to be larger in size than ε₂ in both, and no such range is 0.05 eV wide. Within that stretch it comes nearest at 2.60 eV, where ε is −29 + 30i across c and 28 + 28i along c."]}, "run_times": {"this_property": ["r²SCAN single point with independent-particle optics (9 atoms, 539 k-points, 105 bands, k·p interpolation between the k-points): 56 s on 4 vCPUs (AMD EPYC)."]}}